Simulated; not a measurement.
{"formula": "LaHfRh", "space_group": "P4/nmm", "property": "plasma frequency and Fermi velocity", "method": {"name": "r²SCAN", "program": "The DFT code and BoltzTraP2 26.3.1", "known_error": "In our tests on 28 metals, its plasma frequencies missed the measured ones by 13% in the median and were mostly too high, most of all in the magnets Fe and FeSn, at 1.7 and 2.6 times the measured."}, "notes": ["BoltzTraP2 interpolated the bands from 354 irreducible k-points. The sums over the Fermi surface are at 300 K, without spin–orbit coupling. The plasma frequency is Drude's, unscreened. All electrons are taken to have one mean free path λ, which isn't calculated. Correlations that make electrons heavier are left out."], "values": {"plasma_frequency_eV": 4.41, "rms_fermi_velocity_1e5_m_per_s": 4.27, "resistivity_times_mean_free_path_1e-16_ohm_m2": 11.3, "lowest_plasma_frequency_eV": 4.04, "highest_plasma_frequency_eV": 5.07, "resistivity_times_mean_free_path_along_best_axis_1e-16_ohm_m2": 9.26, "resistivity_times_mean_free_path_along_worst_axis_1e-16_ohm_m2": 12.8}, "structure": {"origin_choice": 2, "cell": {"a": 4.665, "c": 6.696}, "sites": [["La", "2c", 0.25, 0.25, 0.3821], ["Hf", "2a", 0.75, 0.25, 0], ["Rh", "2c", 0.25, 0.25, 0.805]], "relaxed_in": "r²SCAN", "starting_structure": "a calculated one from the Open Quantum Materials Database"}, "ground_state": {"method": "r²SCAN", "program": "dft", "energy_above_hull_meV_per_atom": 0, "magnetic_order": "none"}, "notes_on_the_results": {"notes": ["The plasma frequency is 4.04 eV in the ab plane and 5.07 along c, with a root mean square of 4.41. On their own k-mesh, these sums have 0.99 states per eV and atom at the Fermi level.", "The resistivity times λ is 12.8 × 10⁻¹⁶ Ω m² in the ab plane and 9.26 along c, with a harmonic mean of 11.3."]}, "run_times": {"this_property": ["r²SCAN single point with band energies, 2 runs (6 atoms, 294 k-points): 14 s (bands at 60 k-points) and 17 s (bands at 144 k-points) on 4 vCPUs (AMD EPYC).", "r²SCAN single point with band energies, 3 runs (6 atoms, 294 k-points): from 10 s (bands at 354 k-points) to 17 s (bands at 320 k-points) on 16 vCPUs (AMD EPYC), summing to 38 s.", "BoltzTraP2, band interpolation and Boltzmann transport, 3 runs (6 atoms): from 3 s (5 bands, 60 irreducible k-points) to 4 s (5 bands, 354 irreducible k-points) on 4 vCPUs (Intel Xeon), summing to 10 s.", "Together these used 13 vCPU-minutes."]}}